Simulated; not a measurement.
{"formula": "Na2PaSnTe4", "space_group": "P2/m", "property": "Bader charges", "method": {"name": "r²SCAN+rVV10, with Bader's analysis of the density", "program": "our DFT code", "known_error": "In our tests on over 100 crystals, our DFT code's and VASP's mean charges of an element differed by 0.01 e in the median, and by about 0.3 e at most, in perchlorates, where our DFT code's match a calculation with all the electrons."}, "notes": ["Sites are numbered by element in the order of the structure's list, and are given only where an element's atoms differ by 0.05 e or more.", "A Bader charge is not an oxidation state: in a salt it's usually smaller, and in an alloy it also counts how the atoms share the space.", "Our own script averages the atoms' charges, and gives any maximum of the density on a bond between two like atoms of a non-metal or metalloid to those atoms.", "The values leave out spin–orbit coupling.", "The remaining notes are on the crystal's structure and ground state.", "Few compounds of Pa have been made, so a missing competing phase is likelier than usual.", "A partly filled 5f shell has several states in r²SCAN, and a calculation can end in one that is up to 0.1 eV per atom above the lowest, with another gap and another ranking of the magnetic orders. In our tests, r²SCAN's volumes for metals with moments on uranium, plutonium or americium ran from 6% too small to 15% too large.", "The ground state's moments on protactinium are the spins alone, without the orbital moments that spin–orbit coupling brings. The real moments on protactinium, and their order, may be quite different, and in many such metals they vanish.", "r²SCAN+rVV10 can choose the wrong magnetic order, or give one to a crystal that really has none."], "caution": "The crystal's structure or ground state is in some doubt; see the notes after the results.", "values": {"mean_charges_e": {"Na": 0.85, "Pa": 1.88, "Sn": 0.77, "Te": -1.09}, "charges_of_unlike_sites_e": {"Te1": -1.13, "Te2": -1.05}, "mean_basin_volumes_Å3": {"Na": 10.3, "Pa": 23.6, "Sn": 25.1, "Te": 47.0}}, "structure": {"cell": {"a": 7.722, "b": 4.443, "c": 7.911, "beta": 108.65}, "sites": [["Na", "1a", 0, 0, 0], ["Na", "1f", 0, 0.5, 0.5], ["Pa", "1e", 0.5, 0.5, 0], ["Sn", "1g", 0.5, 0, 0.5], ["Te", "2m", 0.2623, 0, 0.7574], ["Te", "2n", 0.2639, 0.5, 0.2444]], "relaxed_in": "r²SCAN+rVV10", "starting_structure": "a calculated one from the Alexandria database"}, "ground_state": {"method": "r²SCAN+rVV10", "program": "our DFT code", "energy_above_hull_meV_per_atom": 27, "magnetic_order": "ferromagnetic", "kind_of_order_is_decided_in_this_method": false}, "notes_on_the_results": {"notes": ["The remaining notes are on the crystal's structure and ground state.", "The magnetic order is undecided, since the lowest states are too close to rank with confidence.", "In r²SCAN+rVV10, a gap as narrow as this crystal's is often half the real one, or less."]}, "run_times": {"this_property": ["Our DFT code, r²SCAN+rVV10 single point with Bader charges (8 atoms, 392 k-points, spin-polarised): 4.5 min on 16 vCPUs (Intel Xeon)."]}}